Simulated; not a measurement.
{"formula": "MgSe2", "space_group": "Pa-3", "property": "point defect", "of": {"defect": "I on Se's site"}, "method": {"name": "HSE06 supercell at one k-point, with the atoms held where r²SCAN left them after a search in PBEsol, and corrected for its size", "program": "VASP 6.6.1, with our DFT code for the band gap and the permittivities, and pydefect 0.10.1 for the correction"}, "notes": ["Charges from +1 to −1 were calculated, in a supercell of 48 atoms whose images lie 11.2 Å apart. There, at one mean-value k-point, away from Γ, VASP relaxed eleven defect structures with PBEsol, and then, with r²SCAN, the best at each charge that the defect held. A relaxation stops, often at its first step in the second functional, once it is predicted to gain under 4 meV more in the first or 8 meV in the second, and that gain is counted. One that runs out of steps may have up to 50 meV left. The size correction (after Kumagai and Oba) uses a static permittivity of 10.1.", "Only the nearest neighbours are listed, so longer bonds may be left out.", "The remaining notes are on the crystal's structure and ground state.", "The gap in r²SCAN is typically 20 to 30% too narrow, by our tests."], "caution": "Some of these results are doubtful; see the notes after them.", "structure": {"cell": {"a": 6.473}, "sites": [["Mg", "4a", 0, 0, 0], ["Se", "8c", 0.394, 0.394, 0.394]], "relaxed_in": "r²SCAN", "starting_structure": "a calculated one from the Materials Project"}, "values": {"host_band_gap_eV": 2.64, "stable_charges": [1, 0, -1], "transition_levels": [{"charges": "+1/0", "above_valence_band_eV": 0.98, "below_conduction_band_eV": 1.65}, {"charges": "0/-1", "above_valence_band_eV": 1.62, "below_conduction_band_eV": 1.01}]}, "ground_state": {"method": "r²SCAN", "program": "our DFT code", "energy_above_hull_meV_per_atom": 0, "magnetic_order": "none"}, "notes_on_the_results": {"notes": ["VASP then ran HSE06 on three of the defect's structures and on the perfect cell, with the atoms held. Those are the states that were stable in r²SCAN or might become so, and the hybrid hasn't tested any other charge. The valence-band top is the perfect cell's highest level, moved by r²SCAN's step from its k-point to the true top, and the gap of 2.6 eV is HSE06's by our DFT code.", "As the Fermi level rises through the gap, the defect's charge goes from +1 to 0, then −1. (+1/0) lies 0.98 eV above the valence-band top and 1.65 eV below the conduction-band bottom. (0/−1) lies 1.62 eV above the valence-band top and 1.01 eV below the conduction-band bottom.", "Counting from the valence-band top, the study from r²SCAN's energies, in the same gap, has (+1/0) at 0.94 eV; (0/−1) at 1.66 eV.", "At a charge of +1, it has 1 Se at 2.57 Å and 3 Mg at 2.99 Å, where Se had 1 Se at 2.38 Å and 3 Mg at 2.73 Å. At a charge of 0, with one unpaired electron and 87% of the atoms' spin on one Se and one I, it has 3 Mg at 2.87 Å and 1 Se at 2.96 Å, where Se had 1 Se at 2.38 Å and 3 Mg at 2.73 Å. At a charge of −1, it has 3 Mg at 2.79 Å and 1 Se at 3.36 Å, where Se had 1 Se at 2.38 Å and 3 Mg at 2.73 Å, and lies 0.3 Å off the site.", "HSE06 often makes so wide a gap too narrow, by a few tenths of an eV or, in the widest, by over 2 eV, so levels may lie further from one edge or both than is given, and one just inside the true gap may be missed."], "on_the_method": {"known_error": "Twenty donors' levels were 0.13 eV from measured ones on average, but the eight deeper than 0.1 eV were 0.3 off and the worst 1.2."}}, "run_times": {"this_property": ["Our DFT code, r²SCAN single point (12 atoms, 32 k-points): 5 s on 4 vCPUs (AMD EPYC).", "Our DFT code, HSE06 single point with band energies (12 atoms, 32 k-points, bands at 2 k-points): 33 s on 16 vCPUs (AMD EPYC).", "Our DFT code, r²SCAN single point with band energies (12 atoms, 5×5×5 k-mesh, bands at 4 k-points): 9 s on 4 vCPUs (AMD EPYC).", "Our DFT code, r²SCAN DFPT Γ-point phonons, permittivity and Born charges with their ground state (12 atoms, 54 k-points, further k-points of its own for the field's response): 22 s on 16 vCPUs (AMD EPYC).", "pydefect, finite-size charge corrections, 12 runs: 2 to 4 s each on 4 vCPUs (AMD EPYC), summing to 29 s.", "Its runs, timed or not, include those on the perfect crystal, and the semilocal search for the defect's structures."]}}